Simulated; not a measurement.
{"formula": "Y2Rh3IrGa4", "space_group": "P-4m2", "property": "electric field gradients and quadrupole couplings", "method": {"name": "r²SCAN", "program": "dft", "known_error": "These runs use's own PAW data, which differ from the ground state's."}, "notes": ["The gradients are for atoms at rest. Vzz is the tensor's principal value of largest size. A coupling is the size of eQVzz/h, for the isotope's tabulated quadrupole moment Q (Stone, IAEA, INDC(NDS)-0833, 2021). A site's number counts its element's sites in the structure's order.", "Spin–orbit coupling is left out, which can move the gradients at and beside Ir. In our tests it moved some heavy elements' by next to nothing, and Bi's in Bi₂Se₃ by over half."], "caution": "Some of these results are doubtful; see the notes after them.", "structure": {"cell": {"a": 4.243, "c": 9.886}, "sites": [["Y", "2g", 0, 0.5, 0.2336], ["Rh", "1a", 0, 0, 0], ["Rh", "2g", 0, 0.5, 0.6266], ["Ir", "1b", 0.5, 0.5, 0], ["Ga", "1c", 0.5, 0.5, 0.5], ["Ga", "1d", 0, 0, 0.5], ["Ga", "2g", 0, 0.5, 0.8717]], "relaxed_in": "r²SCAN", "starting_structure": "a calculated one from the Alexandria database"}, "values": {"sites": {"Y": {"Vzz_1e21_V_per_m2": -0.8, "asymmetry": 0.48}, "Rh1": {"Vzz_1e21_V_per_m2": 9.06, "asymmetry": 0.0}, "Rh2": {"Vzz_1e21_V_per_m2": -2.29, "asymmetry": 0.07}, "Ir": {"Vzz_1e21_V_per_m2": 23.8, "asymmetry": 0.0, "Vzz_axis": "along c", "isotope": "191Ir", "quadrupole_coupling_size_MHz": 469, "highest_NQR_line_MHz": 235}, "Ga1": {"Vzz_1e21_V_per_m2": -0.59, "asymmetry": 0.0, "isotope": "69Ga", "quadrupole_coupling_size_MHz": 2.44, "highest_NQR_line_MHz": 1.22}, "Ga2": {"Vzz_1e21_V_per_m2": -0.58, "asymmetry": 0.0, "isotope": "69Ga", "quadrupole_coupling_size_MHz": 2.41, "highest_NQR_line_MHz": 1.2}, "Ga3": {"Vzz_1e21_V_per_m2": 2.82, "asymmetry": 0.89, "isotope": "69Ga", "quadrupole_coupling_size_MHz": 11.7, "highest_NQR_line_MHz": 6.56}}}, "ground_state": {"method": "r²SCAN", "program": "dft", "energy_above_hull_meV_per_atom": 15, "magnetic_order": "none"}, "notes_on_the_results": {"notes": ["By Löwdin's projections in the DFT code, Ir's d orbitals hold 8.11 electrons, and dxy + dx²−y² − (dxz + dyz)/2 − dz² is −0.13, with z along the axis of Vzz. These counts move charge from anions to cations, so they compare only between sites with like neighbours, and to about 0.03 electron. A positive imbalance makes Vzz more positive, but uneven p orbitals, which aren't counted, often outweigh it.", "The gradient at Ir is less sure than the known error says.", "At Y, Rh1, Rh2, Ga1, Ga2 and Ga3, a coarser mesh of k-points may change the gradient by up to a quarter, or by 0.04 × 10²¹ V/m² where it is small.", "Where the asymmetry is near 1, Vzz's sign and axis say little."]}, "run_times": {"this_property": ["r²SCAN single point with electric field gradients (10 atoms, 2,250 k-points): 67 s on 4 vCPUs (Intel Xeon).", "r²SCAN single point with electric field gradients on a coarser k-mesh as a check (10 atoms, 1,024 k-points): 94 s on 4 vCPUs (Intel Xeon).", "r²SCAN single point (10 atoms, 486 k-points): 42 s on 4 vCPUs (AMD EPYC).", "Together these used 14 vCPU-minutes."]}}